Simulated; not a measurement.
{"material": "amorphous Sb₅₅In₁₃Se₃₂", "family": "infrared chalcogenide glasses", "design": {"base": "Sb", "second": "Se", "second_percent": 32, "third": "In", "third_percent": 13, "fourth": null, "fourth_percent": 0}, "nominal_atomic_percent": {"In": 13.0, "Sb": 55.0, "Se": 32.0}, "method": "One cell of this glass, which learned potentials quenched from the melt and DFT then relaxed. One cell's values scatter about the glass's. The melts were cooled under a load, which was chosen to bring six trial glasses near their measured densities. So fast a quench leaves more disorder than a real glass has, and the composition may really crystallise or unmix. VASP then calculated the cells in r²SCAN+rVV10 at one k-point, without spin. A cell counts as relaxed if no force is over 0.15 eV/Å. A learned potential proposes how the ions follow a strain or a field, and directions in which it slides are pinned. That can leave one cell's modulus a fifth too high. The moduli are Voigt's averages, an upper bound. Neighbours are counted within 0.4 Å of the sum of their covalent radii but not across four-membered rings, and their means are over the atoms. The mean bond length averages each kind of bond's median. The formation energy is from the elements' crystals and molecules, whose runs had their own cutoff and k-meshes, with no correction. The electrons' responses are plain r²SCAN's. The spectrum is of independent electrons on a finer mesh, with the empty bands raised by HSE06's shift. Tauc's line is fitted where α is 100,000 to 400,000 per cm. The index is at 1550 nm, from that spectrum alone. The index leaves out the defects' absorption, below the Tauc gap or under 0.25 eV in r²SCAN. A nearly gapless cell's index can be a fifth from the others'.", "check_against_measurements": {"summary": "Against measurements on chalcogenide films and glasses, this method's mean error, and its root-mean-square error in a change, were: density 3% low and 4% (32 cases, and 1 with no value); Young's modulus 14% low and 20% (32 cases); index 7% high and 11% (18 cases); dielectric constant κ 4% high and 24% (8 cases, and 2 with no value); Tauc gap 22% low and 29% (27 cases). Over amorphous materials of all sorts, they were 1% high and 2% for 50 bond lengths, and 1% high and 13% for 53 coordination numbers. Between like materials the Tauc gap did no better than predicting no change. There were too few cases to judge dielectric constant κ. No formation energy or thermal conductivity was compared.", "properties": {"density": {"bar": "met", "least_change_taken_as_resolved": "10%"}, "Young's modulus": {"bar": "missed, with an error in a change of 20%, against a bar of 13% and 44% for predicting no change", "least_change_taken_as_resolved": "22%"}, "refractive index": {"bar": "missed, with an error in a change of 11%, against a bar of 3.5% and 22% for predicting no change", "least_change_taken_as_resolved": "13%"}, "mean bond length": {"bar": "missed, with an error in a change of 2.7% among films, against a bar of 2% and 22% for predicting no change", "least_change_taken_as_resolved": "4%"}, "mean coordination number": {"bar": "missed, with an error in a change of 13% (15% among films), against a bar of 10% and 69% for predicting no change", "least_change_taken_as_resolved": "17%"}}, "failed": {"Tauc gap, between like materials": "an error in a change of 29%, against a bar of 9% and 24% for predicting no change"}}, "atoms_in_the_cell": {"In": 13, "Sb": 55, "Se": 32}, "density_g_per_cm3": 5.899, "youngs_modulus_gpa": 36.235, "mean_coordination": 3.2, "mean_bond_length_angstrom": 2.808, "formation_energy_ev_per_atom": -0.13, "refractive_index": 5.049, "tauc_gap_ev": 0.272, "bulk_modulus_gpa": 27.206, "shear_modulus_gpa": 14.176, "hse06_gap_between_levels_at_gamma_ev": 0.42, "failures": ["It gave no response to a field. The electrons didn't reach self-consistency."], "structure_from_the_learned_potential": {"cubic_cell_side_angstrom": 14.298, "positions_angstrom": {"In": [[0.89, 2.55, 8.363], [3.988, 4.61, 8.884], [2.274, 7.061, 13.61], [12.54, 0.434, 1.062], [6.308, 4.972, 1.35], [2.706, 0.075, 13.507], [9.478, 2.227, 11.616], [7.36, 6.33, 8.941], [3.146, 6.436, 3.012], [13.991, 8.651, 4.685], [12.803, 10.434, 12.653], [1.327, 5.379, 5.574], [4.33, 8.363, 8.179]], "Sb": [[1.81, 9.347, 11.695], [5.234, 2.359, 2.203], [9.236, 10.058, 12.117], [3.402, 11.984, 5.732], [11.355, 4.322, 12.679], [4.263, 12.89, 1.244], [14.174, 0.45, 13.036], [9.467, 9.905, 8.597], [1.04, 3.471, 2.219], [6.417, 0.848, 0.035], [9.728, 3.113, 0.944], [11.791, 10.898, 7.167], [6.993, 11.673, 3.1], [8.564, 12.679, 9.019], [3.143, 2.906, 0.305], [4.922, 10.001, 4.323], [1.375, 14.135, 7.478], [10.868, 1.427, 4.464], [10.348, 9.416, 2.145], [3.929, 0.168, 8.868], [7.177, 11.475, 13.473], [5.484, 7.609, 11.814], [2.169, 10.104, 7.603], [11.663, 0.886, 8.237], [12.265, 4.985, 6.428], [9.281, 13.784, 6.311], [6.201, 12.367, 10.93], [6.648, 0.004, 5.35], [7.403, 2.021, 8.877], [9.772, 3.854, 5.576], [9.992, 3.229, 8.428], [9.415, 11.348, 4.799], [11.906, 7.685, 10.44], [2.973, 10.505, 2.222], [8.256, 7.313, 5.284], [0.623, 13.289, 10.12], [10.725, 13.748, 10.514], [4.644, 10.24, 12.821], [5.579, 12.633, 7.433], [7.562, 9.924, 6.427], [8.517, 7.494, 13.248], [14.067, 11.682, 2.338], [8.379, 1.601, 3.025], [13.873, 3.229, 13.707], [0.887, 4.838, 11.734], [8.668, 13.684, 1.228], [12.672, 4.838, 10.154], [4.998, 0.59, 11.653], [0.99, 0.545, 2.878], [12.638, 11.576, 9.966], [13.693, 0.133, 5.27], [2.937, 11.606, 9.892], [10.754, 6.856, 0.586], [3.692, 0.059, 3.65], [6.389, 2.749, 6.237]], "Se": [[12.826, 8.557, 7.043], [6.4, 4.135, 10.143], [9.495, 6.733, 7.544], [10.547, 7.835, 4.291], [2.49, 3.049, 10.699], [13.822, 2.86, 5.998], [3.41, 6.97, 10.332], [13.239, 1.925, 10.039], [4.193, 8.805, 0.679], [4.318, 5.128, 13.653], [1.052, 6.403, 1.497], [5.341, 6.218, 7.051], [8.881, 5.41, 2.112], [12.17, 2.699, 2.456], [9.364, 6.269, 11.126], [3.985, 2.429, 7.181], [0.177, 11.493, 4.875], [11.697, 12.836, 2.624], [6.599, 8.817, 9.709], [10.298, 0.56, 13.823], [0.872, 11.216, 13.331], [2.984, 3.997, 4.139], [7.52, 3.103, 13.512], [13.412, 5.917, 4.246], [5.625, 6.802, 3.048], [0.141, 8.766, 9.819], [2.249, 7.895, 5.071], [7.681, 9.5, 1.801], [10.709, 11.2, 13.944], [13.378, 9.151, 2.178], [12.71, 7.817, 12.94], [1.382, 5.207, 8.116]]}}, "structure_relaxed_by_dft": {"cubic_cell_side_angstrom": 14.449, "positions_angstrom": {"In": [[0.899, 2.638, 8.457], [4.021, 4.703, 8.901], [2.168, 7.074, 13.631], [12.668, 0.433, 1.093], [6.412, 4.904, 1.317], [2.523, 14.053, 13.443], [9.498, 2.343, 11.761], [7.542, 6.338, 9.099], [3.218, 6.455, 2.923], [14.176, 8.776, 4.788], [13.084, 10.616, 12.79], [1.317, 5.478, 5.546], [4.543, 8.463, 8.281]], "Sb": [[1.986, 9.46, 11.763], [5.133, 2.267, 2.038], [9.466, 10.191, 12.319], [3.458, 12.108, 5.784], [11.477, 4.421, 12.706], [4.202, 13.032, 1.198], [14.2, 0.391, 13.12], [9.601, 9.998, 8.74], [1.066, 3.53, 2.047], [6.458, 0.795, 14.385], [9.906, 3.229, 0.986], [11.995, 10.92, 7.326], [7.089, 11.886, 3.117], [8.59, 12.755, 9.148], [3.114, 2.874, 0.057], [5.095, 10.209, 4.358], [1.388, 14.383, 7.452], [10.85, 1.375, 4.515], [10.386, 9.507, 2.199], [3.918, 0.109, 8.916], [7.315, 11.539, 13.647], [5.575, 7.62, 11.997], [2.349, 10.148, 7.619], [11.719, 0.934, 8.365], [12.282, 5.07, 6.456], [9.395, 13.906, 6.391], [6.209, 12.352, 11.075], [6.789, 0.119, 5.418], [7.433, 2.084, 8.999], [9.81, 3.815, 5.656], [10.012, 3.261, 8.535], [9.364, 11.449, 4.923], [12.202, 7.845, 10.664], [3.07, 10.6, 2.293], [8.386, 7.414, 5.39], [0.671, 13.444, 10.121], [10.812, 13.861, 10.619], [4.799, 10.268, 13.05], [5.663, 12.838, 7.44], [7.606, 9.974, 6.627], [8.686, 7.641, 13.386], [14.196, 11.762, 2.5], [8.39, 1.79, 2.983], [13.983, 3.22, 13.742], [0.827, 4.875, 11.788], [8.754, 13.953, 1.276], [12.814, 4.982, 10.189], [4.924, 0.444, 11.739], [0.924, 0.505, 3.027], [12.774, 11.751, 10.072], [13.713, 0.383, 5.377], [2.982, 11.741, 9.908], [10.853, 7.002, 0.691], [3.67, 0.099, 3.65], [6.445, 2.876, 6.332]], "Se": [[13.013, 8.578, 7.197], [6.425, 4.204, 10.262], [9.649, 6.809, 7.636], [10.681, 8.154, 4.491], [2.491, 3.149, 10.714], [13.958, 2.98, 6.102], [3.522, 7.066, 10.424], [13.375, 1.949, 10.117], [4.135, 8.791, 0.726], [4.261, 5.145, 13.901], [1.051, 6.273, 1.449], [5.542, 6.291, 7.159], [8.998, 5.518, 2.165], [12.212, 2.701, 2.505], [9.56, 6.36, 11.278], [4.04, 2.509, 7.245], [0.123, 11.504, 5.034], [11.848, 12.97, 2.689], [6.745, 8.814, 9.963], [10.397, 0.627, 13.985], [1.067, 11.278, 13.513], [2.939, 4.03, 4.096], [7.512, 3.168, 13.706], [13.478, 6.028, 4.326], [5.746, 6.699, 3.067], [0.244, 8.859, 9.957], [2.305, 7.958, 4.971], [7.706, 9.565, 1.974], [10.965, 11.321, 14.134], [13.445, 9.233, 2.28], [12.947, 7.986, 13.175], [1.412, 5.366, 8.116]]}}, "run_times": ["melt and quench on a learned NEP in LAMMPS, and an anneal on PET-MAD-S 1.6, 6 runs (100 atoms): 1,176 to 1,352 s each on 4 vCPUs (AMD EPYC).", "r²SCAN+rVV10 relaxation in VASP, 5 runs (100 atoms): 548 to 915 s each on 16 vCPUs (AMD EPYC, Intel Xeon).", "a step, with no result, 3 runs: 96 to 7,172 s each on 16 vCPUs (AMD EPYC).", "r²SCAN+rVV10 elastic constants in VASP, 5 runs (100 atoms): 762 to 1,218 s each on 16 vCPUs (AMD EPYC, Intel Xeon).", "HSE06 levels in VASP, 3 runs (100 atoms): 154 to 228 s each on 16 vCPUs (AMD EPYC, Intel Xeon).", "r²SCAN optical spectrum in VASP, 3 runs (100 atoms): 387 to 621 s each on 16 vCPUs (AMD EPYC)."]}